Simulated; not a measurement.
{"formula": "BaPdGa4", "space_group": "Pmma", "property": "electric field gradients and quadrupole couplings", "method": {"name": "r²SCAN", "program": "our DFT code", "known_error": "In our tests on 74 crystals, 83 quadrupole couplings of various elements lay typically 10% from the measured ones, and within 25% four times in five, though small ones can be far off."}, "notes": ["The gradients are for atoms at rest. Vzz is the tensor's principal value of largest size. A coupling is the size of eQVzz/h, for the isotope's tabulated quadrupole moment Q (Stone, IAEA, INDC(NDS)-0833, 2021). A site's number counts its element's sites in the structure's order.", "The gradient at Pd is what is left of large parts that cancel. In our repeats of gradients over 0.3 × 10²¹ V/m² that passed our other checks, our DFT code's and VASP's sizes differed by over a quarter at 3 of 36 sites of Pd and 12 of 55 of Pt."], "caution": "Some of these results are doubtful; see the notes after them.", "values": {"sites": {"Ba": {"Vzz_1e21_V_per_m2": -5.56, "asymmetry": 0.47, "isotope": "137Ba", "quadrupole_coupling_size_MHz": 31.7, "highest_NQR_line_MHz": 16.4}, "Pd": {"Vzz_1e21_V_per_m2": 1.94, "asymmetry": 0.25, "isotope": "105Pd", "quadrupole_coupling_size_MHz": 31.0, "highest_NQR_line_MHz": 9.18}, "Ga1": {"Vzz_1e21_V_per_m2": -11.8, "asymmetry": 0.29, "Vzz_axis": "towards a neighbouring Pd", "isotope": "69Ga", "quadrupole_coupling_size_MHz": 48.8, "highest_NQR_line_MHz": 24.7}, "Ga2": {"Vzz_1e21_V_per_m2": 1.68, "asymmetry": 0.63, "Vzz_axis": "along b", "isotope": "69Ga", "quadrupole_coupling_size_MHz": 6.93, "highest_NQR_line_MHz": 3.69}, "Ga3": {"Vzz_1e21_V_per_m2": 4.76, "asymmetry": 0.66, "Vzz_axis": "at 88° to its shortest bond (to Pd)", "isotope": "69Ga", "quadrupole_coupling_size_MHz": 19.7, "highest_NQR_line_MHz": 10.5}}}, "structure": {"cell": {"a": 7.889, "b": 4.145, "c": 7.958}, "sites": [["Ba", "2e", 0.25, 0, 0.4016], ["Pd", "2e", 0.25, 0, 0.8282], ["Ga", "2a", 0, 0, 0], ["Ga", "2f", 0.25, 0.5, 0.063], ["Ga", "4j", 0.0615, 0.5, 0.7415]], "relaxed_in": "r²SCAN", "starting_structure": "a guess, made by putting other elements into a known structure and scaling its cell"}, "ground_state": {"method": "r²SCAN", "program": "our DFT code", "energy_above_hull_meV_per_atom": 96, "magnetic_order": "none"}, "notes_on_the_results": {"notes": ["At Ga2, a coarser mesh of k-points changes the gradient by 10%.", "By Löwdin's projections, Ga1's p orbital along the axis of Vzz holds 0.79 electrons, and the two across it 0.60 each on average; Ga2's p orbital along the axis of Vzz holds 0.66 electrons, and the two across it 0.68 each on average; Ga3's p orbital along the axis of Vzz holds 0.62 electrons, and the two across it 0.69 each on average. These counts move charge from anions to cations, so they compare only between sites with like neighbours, and to about 0.03 electron. In our tests an imbalance of under 0.2 electron followed the gradient poorly.", "At Ba and Pd, a coarser mesh of k-points may change the gradient by up to a quarter, or by 0.04 × 10²¹ V/m² where it is small."]}, "run_times": {"this_property": ["Our DFT code, r²SCAN single point with electric field gradients, 2 runs (12 atoms): 9 s (350 k-points) and 31 s (728 k-points) on 16 vCPUs.", "Our DFT code, r²SCAN single point (12 atoms, 350 k-points): 38 s on 16 vCPUs (Intel Xeon).", "Together these used 21 vCPU-minutes."]}}